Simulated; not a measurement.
{"formula": "NaGa(NH2)4", "space_group": "P2_1/c", "property": "Bader charges", "method": {"name": "r²SCAN+rVV10, with Bader's analysis of the density", "program": "our DFT code", "known_error": "In our tests on over 100 crystals, our DFT code's and VASP's mean charges of an element differed by 0.01 e in the median, and by about 0.3 e at most, in perchlorates, where our DFT code's match a calculation with all the electrons."}, "notes": ["A Bader charge is not an oxidation state: in a salt it's usually smaller, and in an alloy it also counts how the atoms share the space.", "Our own script averages the atoms' charges, and gives any maximum of the density on a bond between two like atoms of a non-metal or metalloid to those atoms.", "The remaining notes are on the crystal's structure and ground state.", "The gap in r²SCAN+rVV10 is typically 20 to 30% too narrow, by our tests."], "caution": "The crystal's structure or ground state is in some doubt; see the notes after the results.", "structure": {"cell": {"a": 7.211, "b": 5.69, "c": 13.078, "beta": 94.91}, "sites": [["Na", "4e", 0.1888, 0.3241, 0.1725], ["Ga", "4e", 0.2776, 0.6597, 0.3568], ["N", "4e", 0.0834, 0.7581, 0.4402], ["N", "4e", 0.2294, 0.7456, 0.2154], ["N", "4e", 0.2508, 0.177, 0.8555], ["N", "4e", 0.5266, 0.7521, 0.403], ["H", "4e", 0.1117, 0.5757, 0.9657], ["H", "4e", 0.0967, 0.6602, 0.5056], ["H", "4e", 0.191, 0.2366, 0.918], ["H", "4e", 0.0984, 0.6931, 0.6962], ["H", "4e", 0.3181, 0.8692, 0.1918], ["H", "4e", 0.3718, 0.2681, 0.8535], ["H", "4e", 0.53, 0.5729, 0.92], ["H", "4e", 0.4361, 0.1734, 0.0283]], "relaxed_in": "r²SCAN+rVV10", "starting_structure": "a calculated one from the Materials Project"}, "values": {"mean_charges_e": {"Na": 0.86, "Ga": 1.7, "N": -1.34, "H": 0.35}, "mean_basin_volumes_Å3": {"Na": 9.4, "Ga": 10.3, "N": 19.3, "H": 4.6}}, "ground_state": {"method": "r²SCAN+rVV10", "program": "our DFT code", "energy_above_hull_meV_per_atom": 1, "magnetic_order": "none"}, "notes_on_the_results": {"notes": ["The remaining notes are on the crystal's structure and ground state.", "The crystal's relaxation moved far from the starting structure."]}, "run_times": {"this_property": ["Our DFT code, r²SCAN+rVV10 single point with Bader charges (56 atoms, 80 k-points): 24 s on 16 vCPUs (AMD EPYC)."]}}